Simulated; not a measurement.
{"material": "Pm-3m Pd₃Sn(111) on I4₁/amd Sn(100)", "family": "joints between two conductors", "design": {"substrate": "Sn", "film": "Pd3Sn", "fit": 1}, "method": "One abrupt interface between two stoichiometric slabs in vacuum, at 0 K, with the film strained to the substrate. Indices are on the axes of each space group's standard setting. Each crystal was relaxed beforehand in r²SCAN+rVV10 in VASP. The learned potential PET-MAD ranked its faces and endings, and with D3 chose the arrangement, and but for magnetic metals and some other magnets set the film's thinning and inner displacements and each slab's far face, which DFT holds as they are. r²SCAN+rVV10 in our DFT code (PAW, 480 eV, dipole correction) relaxed up to 6 Å on each side of the interface, and the same atoms of each slab alone, for up to three pairs of endings. The values are those of the pair with the highest work of separation less the cost of its two cuts, which is the potential's less what the bare slabs gain in DFT.", "check_against_measurements": {"summary": "The works were compared with published values for 30 pairs. The 6 pairs of solid elements, whose values rest on estimated surface energies, were 0.27 J/m² off (root mean square), but the 24 of a metal on a carbide, nitride or boride, mostly measured as liquid drops and then raised by 28% (the median by which the solid metals' calculated surface energies exceed their liquids' measured surface tensions), were 1.3 J/m² too high on average, and their differences hardly beat predicting none (1.15 against 1.26 J/m²). The work functions of 41 faces, nearly all of elements, were 0.31 eV off, and 0.11 eV too low on average. Works between other compounds, and the distance, are unchecked. About a fifth of the library was added after this comparison: most of its magnets, ordered alloys and semimetals, every crystal of over 24 atoms, and those with Pr, Nd or a noble gas.", "properties": {"work of separation": {"bar": "missed, with an error in a change of 1.18 J/m², against a bar of 0.45 and 1.44 for predicting no change", "least_change_taken_as_resolved": "1.45 J/m²"}, "contact potential": {"bar": "missed, with an error in a change of 0.41 eV, against a bar of 0.30 and 0.82 for predicting no change", "least_change_taken_as_resolved": "0.45 eV"}}}, "warnings": ["Nothing tests how far the two crystals would react in time, or whether this interface could be grown. Other faces, endings or oxygen contents can give very different values."], "caution": "Some of these results are doubtful; see the notes after them.", "substrate": {"formula": "Sn", "space_group": "I4_1/amd", "lattice_lengths_A": [5.836, 5.836, 3.185], "face": "(100)", "cells_in_the_ending": 1, "outer_planes_before_relaxing": "Sn₂, Sn₂ at 2.9 Å", "bare_work_function_eV": 4.1}, "film": {"formula": "Pd3Sn", "space_group": "Pm-3m", "lattice_lengths_A": [3.993, 3.993, 3.993], "face": "(111)", "cells_in_the_ending": 1, "outer_planes_before_relaxing": "Pd₃Sn, Pd₃Sn at 2.3 Å", "on_the_relaxed_bare_face": "each element's outermost atom lies at a depth of 0.0 Å for Sn and 0.0 Å for Pd", "note": "The lattice lengths are the unstrained crystal's, and the bare levels the strained film's.", "bare_work_function_eV": 4.73}, "fit": "2 cells of Pd₃Sn(111) on 3 of Sn(100), with [10-1] along [010], in 55.8 Å² and 64 atoms; the film is strained by +3.4% and −2.3% in the plane and −0.2% along its normal", "values": {"work_of_separation_J_per_m2": 1.99, "shortest_distance_across_A": 2.7, "contact_potential_eV": 0.63}, "standard_errors": {}, "definitions": {"work_of_separation_J_per_m2": "The energy to part the interface into two relaxed slabs, with the film still strained.", "shortest_distance_across_A": "The shortest distance between an atom of the substrate and one of the film.", "contact_potential_eV": "The film's work function less the substrate's, on the bare faces that join."}, "search": ["the learned potential PET-MAD, with D3's dispersion, relaxed 32 placings, and has a work of separation of 2.07 J/m² for this one", "Sn ends, before relaxing and in one cell of its face, in Sn₂, Sn₂ at 2.9 Å", "Pd₃Sn ends, before relaxing and in one cell of its face, in Pd₃Sn, Pd₃Sn at 2.3 Å"], "other_endings": [], "bonding": "shortest distance across 2.70 Å (Pd–Sn, the film's atom first); contacts within 1.17 times their covalent radii and 0.7 Å of both atoms' shortest: Pd–Sn 21.5 per nm² at 2.70–2.84 Å, Sn–Sn 3.6 per nm² at 3.18–3.20 Å", "structure": {"cell_A": [[0.0, 5.836, 0.0], [-9.556, 0.0, 0.0], [0.0, 0.0, 33.6]], "symbols": "Sn Sn Sn Sn Sn Sn Sn Sn Sn Sn Sn Sn Sn Sn Sn Sn Sn Sn Sn Sn Sn Sn Sn Sn Pd Pd Pd Sn Pd Pd Pd Sn Pd Pd Pd Sn Pd Pd Pd Sn Pd Pd Pd Sn Pd Pd Pd Sn Pd Pd Pd Sn Pd Pd Pd Sn Pd Pd Pd Sn Pd Pd Pd Sn", "substrate_atoms": 24, "positions_from_the_learned_potential_A": [[-3.62, 2.92, 6.65], [-6.81, 0.0, 6.69], [-5.42, 5.84, 9.41], [-4.95, 2.92, 9.39], [-3.78, 2.91, 12.58], [-6.59, 0.0, 12.55], [-5.82, 5.83, 15.48], [-4.53, 2.92, 15.52], [-0.44, 2.92, 6.65], [-3.62, 0.0, 6.69], [-2.24, 5.84, 9.41], [-1.76, 2.92, 9.39], [-0.67, 2.92, 12.4], [-3.58, 5.83, 12.08], [-2.44, 0.0, 14.81], [-1.39, 2.92, 15.45], [-6.81, 2.92, 6.65], [-0.44, 0.0, 6.69], [-8.61, 5.84, 9.41], [-8.13, 2.92, 9.39], [-6.8, 2.92, 12.07], [-0.14, 0.0, 12.43], [-8.98, 5.84, 15.49], [-7.94, 2.91, 14.81], [-2.15, 4.38, 26.86], [-9.31, 2.92, 26.85], [-2.15, 1.46, 26.85], [-9.31, 0.0, 26.95], [-0.52, 1.45, 24.61], [-2.91, 2.92, 24.61], [-0.52, 4.39, 24.61], [-2.91, 0.0, 24.64], [-8.44, 4.38, 22.34], [-1.27, 0.0, 22.34], [-8.44, 1.46, 22.34], [-1.27, 2.92, 22.34], [-2.02, 4.38, 20.06], [-9.21, 2.93, 20.04], [-2.02, 1.46, 20.06], [-9.21, 5.83, 20.02], [-0.4, 1.47, 17.66], [-2.81, 2.92, 17.75], [-0.41, 4.38, 17.65], [-2.8, 0.01, 17.86], [-6.93, 1.47, 26.86], [-4.54, 0.01, 26.85], [-6.93, 4.38, 26.85], [-4.54, 2.92, 26.95], [-5.3, 4.37, 24.61], [-7.69, 0.01, 24.61], [-5.29, 1.47, 24.61], [-7.69, 2.92, 24.64], [-3.66, 1.46, 22.34], [-6.05, 2.92, 22.34], [-3.66, 4.38, 22.34], [-6.05, 0.0, 22.34], [-6.81, 1.46, 20.07], [-4.42, 0.0, 20.06], [-6.8, 4.38, 20.07], [-4.43, 2.92, 20.05], [-5.19, 4.39, 17.71], [-7.54, 5.84, 17.75], [-5.2, 1.46, 17.71], [-7.57, 2.93, 17.86]], "relaxed_positions_A": [[-3.62, 2.92, 6.65], [-6.81, 0.0, 6.69], [-5.42, 5.84, 9.41], [-4.95, 2.92, 9.39], [-3.86, 2.92, 12.6], [-6.52, 0.0, 12.57], [-5.9, 5.84, 15.52], [-4.52, 2.92, 15.55], [-0.44, 2.92, 6.65], [-3.62, 0.0, 6.69], [-2.24, 5.84, 9.41], [-1.76, 2.92, 9.39], [-0.73, 2.92, 12.5], [-3.54, 5.84, 12.05], [-2.46, 0.0, 14.75], [-1.37, 2.92, 15.5], [-6.81, 2.92, 6.65], [-0.44, 0.0, 6.69], [-8.61, 5.84, 9.41], [-8.13, 2.92, 9.39], [-6.82, 2.92, 12.03], [-0.08, 0.0, 12.51], [-9.02, 5.84, 15.53], [-7.92, 2.92, 14.73], [-2.14, 4.39, 26.9], [-9.3, 2.92, 26.89], [-2.14, 1.46, 26.9], [-9.3, 0.0, 26.99], [-0.51, 1.45, 24.65], [-2.9, 2.93, 24.66], [-0.5, 4.39, 24.65], [-2.9, 0.0, 24.68], [-8.43, 4.38, 22.38], [-1.26, 0.0, 22.38], [-8.43, 1.46, 22.38], [-1.26, 2.92, 22.38], [-2.01, 4.37, 20.1], [-9.19, 2.92, 20.08], [-2.01, 1.47, 20.1], [-9.2, 5.84, 20.09], [-0.42, 1.47, 17.69], [-2.83, 2.92, 17.79], [-0.43, 4.37, 17.69], [-2.8, 0.01, 17.91], [-6.92, 1.47, 26.9], [-4.52, 0.01, 26.89], [-6.92, 4.38, 26.9], [-4.53, 2.92, 26.99], [-5.28, 4.37, 24.65], [-7.68, 0.01, 24.66], [-5.28, 1.47, 24.65], [-7.68, 2.92, 24.68], [-3.65, 1.46, 22.38], [-6.04, 2.92, 22.38], [-3.65, 4.38, 22.38], [-6.04, 0.0, 22.38], [-6.79, 1.45, 20.11], [-4.41, 0.01, 20.09], [-6.79, 4.39, 20.11], [-4.42, 2.92, 20.11], [-5.19, 4.4, 17.74], [-7.57, 5.84, 17.81], [-5.2, 1.45, 17.74], [-7.58, 2.92, 17.91]], "largest_force_eV_per_A": 0.016}, "notes_on_the_results": {"warnings": ["In the joined cell, through much of the slab of Sn, some distances between neighbours have changed by about 0.3 Å beyond any strain, so it may no longer have the structure that is named."]}, "run_times": ["structure search with the learned potential PET-MAD and D3 (64 atoms): 135 s on 16 vCPUs (AMD EPYC).", "r²SCAN+rVV10 relaxation of a slab in our DFT code, 3 runs (24 to 64 atoms): 60 to 265 s each on 16 vCPUs (Intel Xeon).", "r²SCAN+rVV10 single point of a slab in our DFT code, 3 runs (24 to 64 atoms): 39 to 250 s each on 16 vCPUs (Intel Xeon)."]}